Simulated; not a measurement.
{"formula": "Pd2AgTl", "space_group": "P4/mmm", "property": "Bader charges", "method": {"name": "r²SCAN, with Bader's analysis of the density", "program": "our DFT code", "known_error": "In our tests on over 100 crystals, our DFT code's and VASP's mean charges of an element differed by 0.01 e in the median, and by about 0.3 e at most, in perchlorates, where our DFT code's match a calculation with all the electrons."}, "notes": ["A Bader charge is not an oxidation state: in a salt it's usually smaller, and in an alloy it also counts how the atoms share the space.", "Our own script averages the atoms' charges, and gives any maximum of the density on a bond between two like atoms of a non-metal or metalloid to those atoms.", "Electrons between the atoms, as in an electride, count as an atom's unless the density has a maximum there.", "The values leave out spin–orbit coupling."], "structure": {"cell": {"a": 4.235, "c": 3.841}, "sites": [["Pd", "2e", 0, 0.5, 0.5], ["Ag", "1a", 0, 0, 0], ["Tl", "1c", 0.5, 0.5, 0]], "relaxed_in": "r²SCAN", "starting_structure": "a calculated one from the Open Quantum Materials Database"}, "values": {"mean_charges_e": {"Pd": -0.22, "Ag": 0.07, "Tl": 0.37}, "mean_basin_volumes_Å3": {"Pd": 17.2, "Ag": 16.3, "Tl": 18.3}}, "ground_state": {"method": "r²SCAN", "program": "our DFT code", "energy_above_hull_meV_per_atom": 0, "magnetic_order": "none"}, "run_times": {"this_property": ["Our DFT code, r²SCAN single point with Bader charges (4 atoms, 2,904 k-points): 25 s on 4 vCPUs (Intel Xeon)."]}}